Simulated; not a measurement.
{"formula": "C9H9ClCuN5", "space_group": "P-1", "property": "spin–orbit splittings at the band edges", "method": {"name": "r²SCAN with spin–orbit coupling", "program": "dft", "known_error": "In our tests on 11 semiconductors with no atom heavier than tellurium, r²SCAN's split-off energies were typically 5% under the measured ones (in Carrier and Wei, arXiv:cond-mat/0403409), while its gaps are usually too narrow, and its spin splittings have had only one test against measurement (Sakano et al., arXiv:1205.3005)."}, "notes": ["The bands, and so the gap, were made self-consistent with spin–orbit coupling, with no atom moved.", "The crystal has an inversion, which with time reversal keeps every level twofold, so no band's spins are split.", "Coordinates of k are in the reciprocal axes of the conventional cell.", "The remaining notes are on the crystal's structure and ground state.", "r²SCAN binds monovalent Cu in halides too weakly against divalent Cu and the metal, by 0.3 to 0.5 eV for each Cu atom in our tests against measurement. So it makes the real CuCl, CuBr and CuI unstable, and halides with less Cu too stable.", "r²SCAN+rVV10 puts Cu's and Ag's filled d levels too high, so such a compound's gap is typically 0.6 to 1.1 eV too narrow, and can close."], "structure": {"cell": {"a": 7.215, "b": 7.451, "c": 9.702, "alpha": 82.77, "beta": 77.56, "gamma": 85.23}, "sites": [["Cu", "2i", 0.1623, 0.3305, 0.3871], ["C", "2i", 0.0796, 0.1458, 0.6637], ["C", "2i", 0.1729, 0.8103, 0.9277], ["C", "2i", 0.1957, 0.1094, 0.5211], ["C", "2i", 0.1983, 0.5871, 0.1337], ["C", "2i", 0.2828, 0.7157, 0.0267], ["C", "2i", 0.3689, 0.184, 0.4628], ["C", "2i", 0.4379, 0.3307, 0.8752], ["C", "2i", 0.4665, 0.547, 0.2301], ["C", "2i", 0.47, 0.7555, 0.0213], ["N", "2i", 0.0135, 0.212, 0.064], ["N", "2i", 0.0663, 0.0949, 0.1627], ["N", "2i", 0.0864, 0.9933, 0.7736], ["N", "2i", 0.239, 0.9398, 0.8252], ["N", "2i", 0.2875, 0.5055, 0.2341], ["H", "2i", 0.0708, 0.8287, 0.3383], ["H", "2i", 0.0551, 0.5481, 0.1401], ["H", "2i", 0.1289, 0.2634, 0.6989], ["H", "2i", 0.1598, -0.0083, 0.479], ["H", "2i", 0.2918, 0.3047, 0.8781], ["H", "2i", 0.4291, 0.2726, 0.5204], ["H", "2i", 0.4666, 0.1264, 0.3758], ["H", "2i", 0.4583, 0.1483, 0.0625], ["H", "2i", 0.4648, 0.5222, 0.6877], ["Cl", "2i", 0.1501, 0.614, 0.596]], "relaxed_in": "r²SCAN+rVV10", "starting_structure": "a measured one from the Crystallography Open Database"}, "values": {"r²SCAN_gap_without_the_coupling_eV": 2.6, "r²SCAN_gap_with_the_coupling_eV": 2.59, "valence_top_at": "zone-boundary point k = (0, 0, 0.5)", "conduction_bottom_at": "Γ", "valence_spin_splitting_meV": 0, "valence_spin_splitting_coefficient_α_eV_Å": 0, "conduction_spin_splitting_meV": 0, "conduction_spin_splitting_coefficient_α_eV_Å": 0}, "ground_state": {"method": "r²SCAN+rVV10", "program": "dft", "energy_above_hull_meV_per_atom": 281, "magnetic_order": "none"}, "notes_on_the_results": {"notes": ["Without the coupling, neither edge is a threefold level that lies clear of the other bands, so no split-off energy is given.", "The remaining notes are on the crystal's structure and ground state.", "Its volume ends 6% smaller than in the measured structure from which it began. The calculation leaves out thermal and zero-point expansion."]}, "run_times": {"this_property": ["r²SCAN single point, 2 runs (50 atoms): 10 s (24 k-points) and 20 s (75 k-points) on 16 vCPUs (AMD EPYC).", "r²SCAN single point with band energies, 2 runs (50 atoms, 24 k-points): 13 s (bands at 15 k-points) and 38 s (bands at 107 k-points) on 16 vCPUs (AMD EPYC).", "r²SCAN+SOC single point with band energies (50 atoms, 24 k-points, with a search for the band edges over many further k-points): 51 s on 16 vCPUs (AMD EPYC).", "Together these used 35 vCPU-minutes."]}}